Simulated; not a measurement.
{"fragment": "CH3CH2C", "formula": "C3H5", "face": "PtSi(011)", "about": "Part of a network of reactions for the thermal atomic layer deposition of PtSi on itself. The slab was cut from the crystal at rev-vdW-DF2's lattice (a = 5.657, b = 3.626, c = 5.967 Å), and is 8.2 Å thick, with its lowest 50% of atoms held and Si outermost. In rev-vdW-DF2 it had the lowest surface energy of 37 endings of 9 low-index faces that aren't polar, each in its smallest cell, at chemical potentials midway between those of the film's equilibria with its two neighbouring solids. In rev-vdW-DF2's tests of this slab with Cl, CO and an adatom, a finer k-mesh than the energies' moved an energy of adsorption by up to 0.02 eV (1.4%), and more held layers by 0.11 eV (9.7%), where the percentages are of those energies' mean size.", "method": "Plane-wave PAW DFT. rev-vdW-DF2 made the structures and vibrations, from starts that learned potentials proposed, and r²SCAN+rVV10, optB88-vdW and RPBE are single points on those structures. optB88-vdW is close kin to rev-vdW-DF2, so their agreement shows little, and RPBE has no dispersion, so it binds large fragments too weakly. A star marks what is adsorbed. Each fragment is alone in its cell on a clean face, where a film that grows is crowded and rough. Energies are electronic, with no zero-point energy unless they say so. The slab is Pt48Si48, with its lowest 48 atoms held, in a cell of 1.58 nm² by 25 Å, with a dipole correction. Its k-mesh is 2×2 shifted for structures and 2×2 shifted for energies, which are extrapolated from a Gaussian smearing of 0.2 eV. Each energy had a search for lower electronic states. rev-vdW-DF2's also tested for a magnet, and the other methods have spin only where it found one. Free molecules and solids were relaxed in rev-vdW-DF2 too, in cells and meshes of their own, and each method has one cutoff for them and the slab. Atoms count as bonded within 1.22 times the sum of their covalent radii plus 0.1 Å, and hollows of different stacking aren't told apart. Wavenumbers are with the slab held still, so by the reduced mass the stretch of a bond to one of its atoms is too low, by up to about half where that atom is much the lighter.", "search": "The learned potential PET-MAD relaxed 112 starts, which were made by docking it at random sites. It then tried 64 changes to the lowest. Another learned potential relaxed 144 more starts. DFT relaxed 5 of the proposed structures.", "known_errors": ["Against 9 binding energies of H, O and small molecules on Ru, Rh and Ir, derived from measurements, the mean absolute error was 0.33 eV (29% of the mean size) in rev-vdW-DF2, 0.49 (43%) in r²SCAN+rVV10, 0.33 (29%) in optB88-vdW and 0.29 (25%) in RPBE. In rev-vdW-DF2, all of them were too strong. RPBE's error is mostly that of NH₃ and two alkanes, which it binds too weakly or not at all. In rev-vdW-DF2, 7 differences between them of over 0.2 eV (0.61 on average) were 25% off, and 100% had the right sign. So rev-vdW-DF2 missed our pass mark (0.2 eV and 25%, with differences under 50% off and 85% right in sign). Trends between faces are barely tested. No measured case had a halogen, a precursor or a large ligand, or was on Mo or a compound.", "A random 75 early fragments were searched again, about three times as hard and from another seed. In rev-vdW-DF2 that found a state over 0.1 eV lower (3% of a mean formation energy) in 6 of them, by at most 0.8 eV. The larger ones among them had had about 50 to 65 starts on PET-MAD, where later ones have 112."], "first_starts_that_became_something_else_on_PET-MAD": {"CH3CCH* + H*": 2, "CH3CHCH*": 1, "CH3CHC* + H*": 1}, "formation_energy_eV": {"reaction": "3 CH4(g) → CH3CH2C* + 3.5 H2(g)", "rev-vdW-DF2": 3.0, "r²SCAN+rVV10": 3.17, "optB88-vdW": 2.94, "RPBE": 3.92, "range": "0.98 eV, 30% of their mean size (0.23 eV without RPBE)", "signs": "agree"}, "in_rev-vdW-DF2": {"bonded": "C to 1 Pt and 2 Si", "bonds_to_the_slab_Å": {"C1–Si(s)": [1.86, 1.9], "C1–Pt(s)": [2.42]}, "own_bonds_Å": {"C1–C2": 1.5, "C2–H3": 1.11, "C2–H4": 1.11, "C2–C5": 1.53, "C5–H6": 1.1, "C5–H7": 1.1, "C5–H8": 1.1}, "bader_charge_e": -1.28, "bader_charges_e": {"C1": -1.39, "C2": 0.06, "H3": 0.02, "H4": 0.02, "C5": 0.02, "H6": -0.01, "H7": 0.0, "H8": -0.01}, "work_function_eV": {"clean": 5.07, "with_it": 4.76}, "d_band_centre_of_the_bonded_atoms_when_clean_eV": -3.28, "largest_move_of_a_slab_atom_Å": 0.77, "wavenumbers_cm-1": "81 98 127 222 258 344 415 661 731 925 1021 1049 1099 1226 1287 1357 1385 1433 1437 2879 2911 2930 2989 3011", "poses_and_their_eV_above_it_on_the_structures_mesh": [["C to 1 Pt and 2 Si", 0.0], ["C to 2 Si", 0.02]], "structure_Å": "C1 0.00 0.00 1.00; C2 0.90 -0.60 2.04; H3 1.38 -1.51 1.63; H4 0.26 -0.95 2.87; C5 1.96 0.36 2.57; H6 1.49 1.24 3.05; H7 2.60 -0.13 3.32; H8 2.61 0.73 1.77; Pt(s) 0.70 0.21 -1.31; Si(s) -0.14 1.77 0.35; Si(s) -1.31 -0.80 -0.05"}, "notes_on_the_results": {"doubts": ["It moves an atom of the slab by 0.77 Å, so it doesn't simply lie on the face as that was cut."]}, "run_times": ["a search for a fragment's poses with the learned potential PET-MAD (104 atoms): 1,123 s on 16 vCPUs (Intel Xeon).", "relaxations with a learned potential, and not DFT (104 atoms): 21 s on one shared H100.", "rev-vdW-DF2 relaxation of a slab, 6 runs (96 to 104 atoms): 43 to 409 s each on 16 vCPUs (AMD EPYC, Intel Xeon).", "rev-vdW-DF2 single point on a slab, with a search for lower electronic states, 4 runs (96 to 104 atoms): 25 to 295 s each on 16 vCPUs (AMD EPYC).", "r²SCAN+rVV10 single point on a slab, with a search for lower electronic states, 2 runs (96 to 104 atoms): 137 to 176 s each on 16 vCPUs (AMD EPYC).", "optB88-vdW single point on a slab, with a search for lower electronic states, 2 runs (96 to 104 atoms): 42 to 59 s each on 16 vCPUs (AMD EPYC).", "RPBE single point on a slab, with a search for lower electronic states, 2 runs (96 to 104 atoms): 25 to 34 s each on 16 vCPUs (AMD EPYC).", "rev-vdW-DF2 force constants of an adsorbate by finite differences in the DFT code, 2 runs (104 atoms): 1,616 to 1,962 s each on 16 vCPUs (Intel Xeon)."]}